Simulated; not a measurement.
{"series": "About 3 foreign atoms per nm² between two crystals of NiAl(110)", "what_changes": "their element", "about": "These values are gathered from the members' own records, and the series may have further members that aren't given here. A pair of members is compared in the methods that have both. The methods disagree on it if two put it in opposite orders, each by more than any stated margin, and it's otherwise too close to tell if one is within that margin. Signs are counted likewise. A percentage is null where the mean size is within the margin. Agreement between methods doesn't show that they're right.", "quantities": [{"quantity": "the specific resistance at 300 K, in fΩ m²", "methods_and_checks": ["Landauer transmission at zero bias between perfect leads, by plane-wave DFT, with every method on one structure. The value is 1/G − (1/G₁ + 1/G₂)/2, where G₁ and G₂ are the ballistic conductances of the two leads alone. A join with foreign atoms is in the lowest form that was found with the conductors' faces free to rearrange, and not as a process would leave it. Leads of one conductor are aligned or twinned, so their clean join has no ordinary grain boundary and little or no resistance, whereas two conductors' has its own. Its values can differ twofold between nearly tied forms, or between repeats. This method missed its lab check. On sharp joins of 27 pairs of elemental metals, the main method differed from the resistances measured in cold, mostly sputtered multilayers by a factor of 1.8 on average, with 16 too high, and several off by over threefold. A magnet counted by a quarter of the sum of its two spins' resistances. Without the 4 pairs that mix most in those samples the mean factor was 1.6. Where two pairs' measurements differ by over 75%, it ordered them rightly 83% of the time. Through a layer of h-BN it was many orders of magnitude under the one measurement, whose transferred sheet may not have been in clean contact. We found no usable measurement for a conducting liner, a residue or a compound's join."], "members": [{"member": "C", "note": "It has 3.4 per nm². From the bottom up, the repeat's layers of atoms around the C are 5 Al + 5 Ni / 5 Al + 4 Ni / 5 Ni + 4 Al + 2 C (over 1.0 Å) / 5 Al + 5 Ni / 5 Al + 5 Ni, with 2.0, 2.0, 2.0 and 2.0 Å between their mean heights. Those foreign atoms have 1 bond to each other. The plane there that the fewest bonds between the leads' atoms cross has 94% as many as in the lower crystal, counting a bond as fading from 2.55 to 2.85 Å. Other forms, in r²SCAN: 0.351 (0.01 J/m² higher) and 0.325 (0.02 J/m² higher).", "r²SCAN": 0.331, "PBEsol": 0.322, "LAK": 0.336}, {"member": "Cl", "note": "It has 3.4 per nm². From the bottom up, the repeat's layers of atoms around the Cl are 5 Al + 5 Ni / 5 Al + 4 Ni / 4 Ni + 3 Al + 2 Cl / 5 Al + 5 Ni, with 2.0, 2.0 and 2.2 Å between their mean heights. The plane there that the fewest bonds between the leads' atoms cross has 69% as many as in the lower crystal, counting a bond as fading from 2.55 to 2.85 Å. Other forms, in r²SCAN: 0.819 (0.03 J/m² higher) and 0.811 (0.05 J/m² higher).", "r²SCAN": 0.957, "PBEsol": 0.925, "LAK": 0.991}, {"member": "F", "note": "It has 3.4 per nm². From the bottom up, the repeat's layers of atoms around the F are 5 Al + 5 Ni / 5 Al + 5 Ni / 4 Al + 4 Ni + 1 F / 1 F / 4 Al + 4 Ni / 5 Al + 5 Ni, with 2.0, 2.0, 1.1, 0.9 and 2.0 Å between their mean heights. The plane there that the fewest bonds between the leads' atoms cross has 84% as many as in the lower crystal, counting a bond as fading from 2.55 to 2.85 Å. Other forms, in r²SCAN: 0.815 (0.02 J/m² higher) and 0.748 (0.03 J/m² higher).", "r²SCAN": 0.772, "PBEsol": 0.734, "LAK": 0.82}, {"member": "N", "note": "It has 3.4 per nm². From the bottom up, the repeat's layers of atoms around the N are 5 Al + 5 Ni / 5 Al + 5 Ni / 2 N / 5 Al + 5 Ni / 5 Al + 5 Ni, with 2.0, 1.1, 1.1 and 2.0 Å between their mean heights. The plane there that the fewest bonds between the leads' atoms cross has 81% as many as in the lower crystal, counting a bond as fading from 2.55 to 2.85 Å. Other forms, in r²SCAN: 0.795 (0.06 J/m² higher) and 0.738 (0.07 J/m² higher).", "r²SCAN": 0.687, "PBEsol": 0.667, "LAK": 0.713}, {"member": "O", "note": "It has 3.4 per nm². From the bottom up, the repeat's layers of atoms around the O are 5 Al + 5 Ni / 5 Al + 5 Ni / 4 Al + 4 Ni + 2 O / 5 Al + 5 Ni / 5 Al + 5 Ni, with 2.0, 2.0, 2.0 and 2.0 Å between their mean heights. The plane there that the fewest bonds between the leads' atoms cross has 89% as many as in the lower crystal, counting a bond as fading from 2.55 to 2.85 Å. Other forms, in r²SCAN: 0.665 (0.01 J/m² higher, and with moments of up to 0.3 μB) and 0.842 (0.07 J/m² higher)."}]}, {"quantity": "the least work of separation that was found, with the foreign atoms free to take either face, in J/m²", "methods_and_checks": ["Plane-wave DFT, at 0 K, with the other methods as single points. A join with foreign atoms is in the lowest form that was found with the conductors' faces free to rearrange, and not as a process would leave it. Leads of one conductor are aligned or twinned, so their clean join has no ordinary grain boundary and little or no resistance, whereas two conductors' has its own. Its values can differ twofold between nearly tied forms, or between repeats. The work of separation is the least that was found for a cut at the join, with the foreign atoms free to take any place on either face, so a fast crack may need more. The leads' atoms only relax after each such move, though that can rebuild a face. None comes from or goes to the bulk on parting, so the faces keep any vacancies of the join. Works of adhesion missed our lab check, on 12 similar pairs, nearly all with Cu. Clean cells at 0 K differed from the measurements, most of which were made hot, by 99% of their size on average (10 too high)."], "members": [{"member": "C", "note": "It has 3.4 per nm². From the bottom up, the repeat's layers of atoms around the C are 5 Al + 5 Ni / 5 Al + 4 Ni / 5 Ni + 4 Al + 2 C (over 1.0 Å) / 5 Al + 5 Ni / 5 Al + 5 Ni, with 2.0, 2.0, 2.0 and 2.0 Å between their mean heights. Those foreign atoms have 1 bond to each other. The plane there that the fewest bonds between the leads' atoms cross has 94% as many as in the lower crystal, counting a bond as fading from 2.55 to 2.85 Å.", "r²SCAN": 3.19, "PBEsol": 3.32, "RPBE": 2.56}, {"member": "Cl", "note": "It has 3.4 per nm². From the bottom up, the repeat's layers of atoms around the Cl are 5 Al + 5 Ni / 5 Al + 4 Ni / 4 Ni + 3 Al + 2 Cl / 5 Al + 5 Ni, with 2.0, 2.0 and 2.2 Å between their mean heights. The plane there that the fewest bonds between the leads' atoms cross has 69% as many as in the lower crystal, counting a bond as fading from 2.55 to 2.85 Å.", "r²SCAN": 1.9, "PBEsol": 2.16, "RPBE": 1.39}, {"member": "F", "note": "It has 3.4 per nm². From the bottom up, the repeat's layers of atoms around the F are 5 Al + 5 Ni / 5 Al + 5 Ni / 4 Al + 4 Ni + 1 F / 1 F / 4 Al + 4 Ni / 5 Al + 5 Ni, with 2.0, 2.0, 1.1, 0.9 and 2.0 Å between their mean heights. The plane there that the fewest bonds between the leads' atoms cross has 84% as many as in the lower crystal, counting a bond as fading from 2.55 to 2.85 Å. On parting, 1 Al + 1 Ni of the leads moved by over 1 Å (up to 2.7), and the work includes whatever that rebuilding gains.", "r²SCAN": 2.98, "PBEsol": 3.1, "RPBE": 2.27}, {"member": "N", "note": "It has 3.4 per nm². From the bottom up, the repeat's layers of atoms around the N are 5 Al + 5 Ni / 5 Al + 5 Ni / 2 N / 5 Al + 5 Ni / 5 Al + 5 Ni, with 2.0, 1.1, 1.1 and 2.0 Å between their mean heights. The plane there that the fewest bonds between the leads' atoms cross has 81% as many as in the lower crystal, counting a bond as fading from 2.55 to 2.85 Å.", "r²SCAN": 2.91, "PBEsol": 3.0, "RPBE": 2.3}, {"member": "O", "note": "It has 3.4 per nm². From the bottom up, the repeat's layers of atoms around the O are 5 Al + 5 Ni / 5 Al + 5 Ni / 4 Al + 4 Ni + 2 O / 5 Al + 5 Ni / 5 Al + 5 Ni, with 2.0, 2.0, 2.0 and 2.0 Å between their mean heights. The plane there that the fewest bonds between the leads' atoms cross has 89% as many as in the lower crystal, counting a bond as fading from 2.55 to 2.85 Å.", "r²SCAN": 2.88, "PBEsol": 3.02, "RPBE": 2.24}], "agreement": {"margin": 0.05, "all methods": {"on_each_member's_sign": {"agree": 5, "disagree": 0}, "on_each_pair's_order": {"agree": 7, "disagree": 0, "too_close_to_tell": 3}}, "PBEsol against r²SCAN": {"on_each_member's_sign": {"agree": 5, "disagree": 0}, "on_each_pair's_order": {"agree": 9, "disagree": 0, "too_close_to_tell": 1}, "mean_difference": 0.148, "mean_absolute_difference_as_percent_of_the_mean_size": 5.3, "mean_absolute_difference_in_changes_between_members_as_percent_of_their_mean_size": 13.4}, "RPBE against r²SCAN": {"on_each_member's_sign": {"agree": 5, "disagree": 0}, "on_each_pair's_order": {"agree": 7, "disagree": 0, "too_close_to_tell": 3}, "mean_difference": -0.62, "mean_absolute_difference_as_percent_of_the_mean_size": 22.4, "mean_absolute_difference_in_changes_between_members_as_percent_of_their_mean_size": 16.0}}}]}